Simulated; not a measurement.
{"formula": "Eu2NH", "space_group": "R-3m", "property": "plasma frequency and Fermi velocity", "method": {"name": "r²SCAN", "program": "The DFT code and BoltzTraP2 26.3.1", "known_error": "In our tests on 28 metals, its plasma frequencies missed the measured ones by 13% in the median and were mostly too high, most of all in the magnets Fe and FeSn, at 1.7 and 2.6 times the measured."}, "notes": ["BoltzTraP2 interpolated the bands from 826 irreducible k-points. The sums over the Fermi surface are at 300 K, without spin–orbit coupling. The plasma frequency is Drude's, unscreened. All electrons are taken to have one mean free path λ, which isn't calculated. Correlations that make electrons heavier are left out.", "r²SCAN puts europium's filled 4f states too high, so the real crystal may be a semiconductor, with no Fermi surface.", "These are the figures of the magnetic order that is given, and can change much with that order.", "The remaining notes are on the crystal's structure and ground state.", "r²SCAN can make the volume of a compound of divalent Eu 5% too small.", "r²SCAN can choose the wrong magnetic order in a metal."], "caution": "The crystal's structure or ground state is in some doubt; see the notes after the results.", "values": {"plasma_frequency_eV": 1.3, "rms_fermi_velocity_1e5_m_per_s": 1.12, "resistivity_times_mean_free_path_1e-16_ohm_m2": 42.3, "lowest_plasma_frequency_eV": 0.89, "highest_plasma_frequency_eV": 1.46, "resistivity_times_mean_free_path_along_best_axis_1e-16_ohm_m2": 35.1, "resistivity_times_mean_free_path_along_worst_axis_1e-16_ohm_m2": 72.3, "spin_polarisation_of_current_percent": 100}, "structure": {"cell": {"a": 3.622, "c": 18.236}, "sites": [["Eu", "6c", 0, 0, 0.2578], ["N", "3a", 0, 0, 0], ["H", "3b", 0, 0, 0.5]], "relaxed_in": "r²SCAN", "starting_structure": "a calculated one, made by putting other elements into a structure from the Materials Project or the Crystallography Open Database and relaxing it with the learned potential PET-OMat"}, "ground_state": {"method": "r²SCAN", "program": "dft", "energy_above_hull_meV_per_atom": 0, "magnetic_order": "ferromagnetic"}, "notes_on_the_results": {"notes": ["The plasma frequency is 1.46 eV in the ab plane and 0.89 along c, with a root mean square of 1.30.", "The resistivity times λ is 35.1 × 10⁻¹⁶ Ω m² in the ab plane and 72.3 along c, with a harmonic mean of 42.3.", "The mean plasma frequency is 1.30 eV for the majority spin and 0.00 eV for the minority spin, which add in squares. In these sums the two spins have 0.89 and 0.00 states per eV and atom. With one relaxation time, the current's spin polarisation is 100%, in favour of the majority spin.", "The remaining notes are on the crystal's structure and ground state.", "r²SCAN puts europium's filled 4f states too high, which often closes a gap, and then makes its magnetic order unreliable. In that functional the crystal's electrons nearly fill whole bands, so the real one may well be a semiconductor."]}, "run_times": {"this_property": ["r²SCAN single point with band energies, 5 runs (4 atoms, 2,916 k-points, spin-polarised): from 13 s (bands at 132 k-points) to 19 s (bands at 320 k-points) on 16 vCPUs (Intel Xeon), summing to 77 s.", "BoltzTraP2, band interpolation and Boltzmann transport, 3 runs (4 atoms, 13 bands): from 12 s (132 irreducible k-points) to 14 s (826 irreducible k-points) on 4 vCPUs (AMD EPYC), summing to 39 s.", "Together these used 23 vCPU-minutes."]}}